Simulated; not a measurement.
{"series": "Wet etching by H₂O₂, as an oxidant, with 3 further water molecules: Ge(OH)–SiH₃, with SiH₃ or GeH₃ on the centre", "what_changes": "the number of GeH₃ groups on the centre", "about": "These values are gathered from the members' own records, and the series may have further members that aren't given here. A pair of members is compared in the methods that have both. The methods disagree on it if two put it in opposite orders, each by more than any stated margin, and it's otherwise too close to tell if one is within that margin. Signs are counted likewise. A percentage is null where the mean size is within the margin. Agreement between methods doesn't show that they're right.", "quantities": [{"quantity": "the free-energy barrier at 25 °C, in kJ/mol, as the largest rise from the separate reactants, their complex or an intermediate", "methods_and_checks": ["Each cluster is a free molecule, whose name gives the bond that breaks after a dash, or as atoms 1 and 2 of its SMILES, and one step's rate isn't a film's etch rate. The functionals' values are def2-TZVPD single points by PySCF 2.15.1, in SMD water unless another continuum is named, on B3LYP-D4's structures, which a learned potential proposed, and with B3LYP-D4's vibrations. Any CCSD(T) is Psi4 1.11's DLPNO, with MP2's correction to the basis limit and ωB97M-V's solvation. The separate reactants are the cluster alone, and the etchant with its waters, each at 1 mol/L but for water, which is pure. Every method's barrier is along the path whose top is the lowest found by ωB97M-V, though it may start from a minimum beside that path, and every method's highest free energy is on that same path, which needn't be the lowest by the other methods. These calculations missed their check against measurements. ωB97M-V's barriers are 13 kJ/mol (17%) off on average for molecules in water, and order 49 of 53 clearly different pairs rightly, but its differences are about as far off as the measured ones are large. Against films' etch rates it's 27 kJ/mol (30%) off for Si, Ge and their compounds, and 44 (54%) too low for metals' oxides. It orders only 24 of 35 clear pairs of films rightly, and wrongly makes nitride faster than silica in dilute HF, and Ge slower than Si in H₂O₂.", "In our oxidations by peroxides, ωB97M-V is on average 14 kJ/mol (about 12% of the barrier) above CCSD(T) at 100 highest saddles whose O–O is over 1.7 Å, by up to 49, but on average level with it at 292 shorter ones. So a barrier with a long O–O is probably too high, and its choice between two mechanisms with unlike O–O lengths is unreliable.", "The products' complex is the lowest oxidised form that was found, which may lie further steps beyond the last saddle."], "members": [{"member": "Ge(SiH₃)₂(OH)–SiH₃", "note": "Oxidation in several steps.", "ωB97M-V": 82.1, "PBE0-D3(BJ)": 81.5, "r²SCAN-D4": 65.5, "LC-ωPBE-D3(BJ)": 119.3, "ωB97M-V in C-PCM": 85.2}, {"member": "Ge(GeH₃)(SiH₃)(OH)–SiH₃", "note": "Oxidation in several steps.", "ωB97M-V": 85.0, "PBE0-D3(BJ)": 78.9, "r²SCAN-D4": 67.3, "LC-ωPBE-D3(BJ)": 115.6, "ωB97M-V in C-PCM": 83.5}, {"member": "Ge(GeH₃)₂(OH)–SiH₃", "note": "Oxidation in several steps.", "ωB97M-V": 95.6, "PBE0-D3(BJ)": 86.2, "r²SCAN-D4": 65.8, "LC-ωPBE-D3(BJ)": 125.6, "ωB97M-V in C-PCM": 92.8}], "agreement": {"margin": 4.0, "all methods": {"on_each_member's_sign": {"agree": 3, "disagree": 0}, "on_each_pair's_order": {"agree": 0, "disagree": 0, "too_close_to_tell": 3}}, "PBE0-D3(BJ) against ωB97M-V": {"on_each_member's_sign": {"agree": 3, "disagree": 0}, "on_each_pair's_order": {"agree": 2, "disagree": 0, "too_close_to_tell": 1}, "mean_difference": -5.37, "mean_absolute_difference_as_percent_of_the_mean_size": 6.1, "mean_absolute_difference_in_changes_between_members_as_percent_of_their_mean_size": 65.2}, "r²SCAN-D4 against ωB97M-V": {"on_each_member's_sign": {"agree": 3, "disagree": 0}, "on_each_pair's_order": {"agree": 0, "disagree": 0, "too_close_to_tell": 3}, "mean_difference": -21.4, "mean_absolute_difference_as_percent_of_the_mean_size": 24.4, "mean_absolute_difference_in_changes_between_members_as_percent_of_their_mean_size": 97.8}, "LC-ωPBE-D3(BJ) against ωB97M-V": {"on_each_member's_sign": {"agree": 3, "disagree": 0}, "on_each_pair's_order": {"agree": 2, "disagree": 0, "too_close_to_tell": 1}, "mean_difference": 32.6, "mean_absolute_difference_as_percent_of_the_mean_size": 37.2, "mean_absolute_difference_in_changes_between_members_as_percent_of_their_mean_size": 53.3}, "ωB97M-V in C-PCM against ωB97M-V": {"on_each_member's_sign": {"agree": 3, "disagree": 0}, "on_each_pair's_order": {"agree": 2, "disagree": 0, "too_close_to_tell": 1}, "mean_difference": -0.4, "mean_absolute_difference_as_percent_of_the_mean_size": 2.8, "mean_absolute_difference_in_changes_between_members_as_percent_of_their_mean_size": 43.7}}}, {"quantity": "the path's highest free energy above the separate reactants at 25 °C, in kJ/mol", "methods_and_checks": ["Each cluster is a free molecule, whose name gives the bond that breaks after a dash, or as atoms 1 and 2 of its SMILES, and one step's rate isn't a film's etch rate. The functionals' values are def2-TZVPD single points by PySCF 2.15.1, in SMD water unless another continuum is named, on B3LYP-D4's structures, which a learned potential proposed, and with B3LYP-D4's vibrations. Any CCSD(T) is Psi4 1.11's DLPNO, with MP2's correction to the basis limit and ωB97M-V's solvation. The separate reactants are the cluster alone, and the etchant with its waters, each at 1 mol/L but for water, which is pure. Every method's barrier is along the path whose top is the lowest found by ωB97M-V, though it may start from a minimum beside that path, and every method's highest free energy is on that same path, which needn't be the lowest by the other methods. These calculations missed their check against measurements. ωB97M-V's barriers are 13 kJ/mol (17%) off on average for molecules in water, and order 49 of 53 clearly different pairs rightly, but its differences are about as far off as the measured ones are large. Against films' etch rates it's 27 kJ/mol (30%) off for Si, Ge and their compounds, and 44 (54%) too low for metals' oxides. It orders only 24 of 35 clear pairs of films rightly, and wrongly makes nitride faster than silica in dilute HF, and Ge slower than Si in H₂O₂.", "In our oxidations by peroxides, ωB97M-V is on average 14 kJ/mol (about 12% of the barrier) above CCSD(T) at 100 highest saddles whose O–O is over 1.7 Å, by up to 49, but on average level with it at 292 shorter ones. So a barrier with a long O–O is probably too high, and its choice between two mechanisms with unlike O–O lengths is unreliable.", "The products' complex is the lowest oxidised form that was found, which may lie further steps beyond the last saddle."], "members": [{"member": "Ge(SiH₃)₂(OH)–SiH₃", "ωB97M-V": 82.1, "PBE0-D3(BJ)": 81.5, "r²SCAN-D4": 65.5, "LC-ωPBE-D3(BJ)": 119.3, "ωB97M-V in C-PCM": 85.2}, {"member": "Ge(GeH₃)(SiH₃)(OH)–SiH₃", "ωB97M-V": 85.0, "PBE0-D3(BJ)": 78.9, "r²SCAN-D4": 67.3, "LC-ωPBE-D3(BJ)": 115.6, "ωB97M-V in C-PCM": 83.5}, {"member": "Ge(GeH₃)₂(OH)–SiH₃", "ωB97M-V": 95.6, "PBE0-D3(BJ)": 86.2, "r²SCAN-D4": 65.8, "LC-ωPBE-D3(BJ)": 125.6, "ωB97M-V in C-PCM": 92.8}], "agreement": {"margin": 4.0, "all methods": {"on_each_member's_sign": {"agree": 3, "disagree": 0}, "on_each_pair's_order": {"agree": 0, "disagree": 0, "too_close_to_tell": 3}}, "PBE0-D3(BJ) against ωB97M-V": {"on_each_member's_sign": {"agree": 3, "disagree": 0}, "on_each_pair's_order": {"agree": 2, "disagree": 0, "too_close_to_tell": 1}, "mean_difference": -5.37, "mean_absolute_difference_as_percent_of_the_mean_size": 6.1, "mean_absolute_difference_in_changes_between_members_as_percent_of_their_mean_size": 65.2}, "r²SCAN-D4 against ωB97M-V": {"on_each_member's_sign": {"agree": 3, "disagree": 0}, "on_each_pair's_order": {"agree": 0, "disagree": 0, "too_close_to_tell": 3}, "mean_difference": -21.4, "mean_absolute_difference_as_percent_of_the_mean_size": 24.4, "mean_absolute_difference_in_changes_between_members_as_percent_of_their_mean_size": 97.8}, "LC-ωPBE-D3(BJ) against ωB97M-V": {"on_each_member's_sign": {"agree": 3, "disagree": 0}, "on_each_pair's_order": {"agree": 2, "disagree": 0, "too_close_to_tell": 1}, "mean_difference": 32.6, "mean_absolute_difference_as_percent_of_the_mean_size": 37.2, "mean_absolute_difference_in_changes_between_members_as_percent_of_their_mean_size": 53.3}, "ωB97M-V in C-PCM against ωB97M-V": {"on_each_member's_sign": {"agree": 3, "disagree": 0}, "on_each_pair's_order": {"agree": 2, "disagree": 0, "too_close_to_tell": 1}, "mean_difference": -0.4, "mean_absolute_difference_as_percent_of_the_mean_size": 2.8, "mean_absolute_difference_in_changes_between_members_as_percent_of_their_mean_size": 43.7}}}, {"quantity": "the free energy of the whole reaction with the neutral reagent, between separate molecules with no explicit water at 25 °C, in kJ/mol", "methods_and_checks": ["Each cluster is a free molecule, whose name gives the bond that breaks after a dash, or as atoms 1 and 2 of its SMILES, and one step's rate isn't a film's etch rate. The functionals' values are def2-TZVPD single points by PySCF 2.15.1, in SMD water unless another continuum is named, on B3LYP-D4's structures, which a learned potential proposed, and with B3LYP-D4's vibrations. Any CCSD(T) is Psi4 1.11's DLPNO, with MP2's correction to the basis limit and ωB97M-V's solvation. The separate reactants are the cluster alone, and the etchant with its waters, each at 1 mol/L but for water, which is pure.", "Against eight measured equilibria, ωB97M-V's net reactions are 28 kJ/mol (109%) too favourable for the four in which HF replaces a borate's OH, and 6 (47%) off on average for the rest."], "members": [{"member": "Ge(SiH₃)₂(OH)–SiH₃", "ωB97M-V": -440.7, "PBE0-D3(BJ)": -417.7, "r²SCAN-D4": -430.6, "LC-ωPBE-D3(BJ)": -433.0, "CCSD(T)": -446.9, "ωB97M-V in C-PCM": -440.9}, {"member": "Ge(GeH₃)(SiH₃)(OH)–SiH₃", "ωB97M-V": -443.5, "PBE0-D3(BJ)": -420.6, "r²SCAN-D4": -433.5, "LC-ωPBE-D3(BJ)": -436.0, "CCSD(T)": -449.6, "ωB97M-V in C-PCM": -441.6}, {"member": "Ge(GeH₃)₂(OH)–SiH₃", "ωB97M-V": -444.4, "PBE0-D3(BJ)": -421.5, "r²SCAN-D4": -434.5, "LC-ωPBE-D3(BJ)": -436.9, "CCSD(T)": -450.0, "ωB97M-V in C-PCM": -442.0}], "agreement": {"margin": 4.0, "all methods": {"on_each_member's_sign": {"agree": 3, "disagree": 0}, "on_each_pair's_order": {"agree": 0, "disagree": 0, "too_close_to_tell": 3}}, "PBE0-D3(BJ) against ωB97M-V": {"on_each_member's_sign": {"agree": 3, "disagree": 0}, "on_each_pair's_order": {"agree": 0, "disagree": 0, "too_close_to_tell": 3}, "mean_difference": 22.9, "mean_absolute_difference_as_percent_of_the_mean_size": 5.2, "mean_absolute_difference_in_changes_between_members_as_percent_of_their_mean_size": null}, "r²SCAN-D4 against ωB97M-V": {"on_each_member's_sign": {"agree": 3, "disagree": 0}, "on_each_pair's_order": {"agree": 0, "disagree": 0, "too_close_to_tell": 3}, "mean_difference": 10.0, "mean_absolute_difference_as_percent_of_the_mean_size": 2.3, "mean_absolute_difference_in_changes_between_members_as_percent_of_their_mean_size": null}, "LC-ωPBE-D3(BJ) against ωB97M-V": {"on_each_member's_sign": {"agree": 3, "disagree": 0}, "on_each_pair's_order": {"agree": 0, "disagree": 0, "too_close_to_tell": 3}, "mean_difference": 7.57, "mean_absolute_difference_as_percent_of_the_mean_size": 1.7, "mean_absolute_difference_in_changes_between_members_as_percent_of_their_mean_size": null}, "CCSD(T) against ωB97M-V": {"on_each_member's_sign": {"agree": 3, "disagree": 0}, "on_each_pair's_order": {"agree": 0, "disagree": 0, "too_close_to_tell": 3}, "mean_difference": -5.97, "mean_absolute_difference_as_percent_of_the_mean_size": 1.3, "mean_absolute_difference_in_changes_between_members_as_percent_of_their_mean_size": null}, "ωB97M-V in C-PCM against ωB97M-V": {"on_each_member's_sign": {"agree": 3, "disagree": 0}, "on_each_pair's_order": {"agree": 0, "disagree": 0, "too_close_to_tell": 3}, "mean_difference": 1.37, "mean_absolute_difference_as_percent_of_the_mean_size": 0.3, "mean_absolute_difference_in_changes_between_members_as_percent_of_their_mean_size": null}}}]}